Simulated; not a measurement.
{"formula": "Pd3Pt7", "space_group": "C2/m", "property": "relaxed structure and formation energy", "method": {"name": "r²SCAN", "program": "dft", "known_error": "On alloys and other crystals with few anions or none in our tests, it missed measured formation enthalpies by 0.05 eV per atom and volumes by 1.5% on average. Its competing phases and elements may have used any of our builds. Put on one zero, their energies agreed within 0.13 meV per atom in nine of ten, but about one magnetic run in fifty ended in another state."}, "notes": ["A learned potential took the relaxation's first steps, and DFT finished it. No distortion of lower symmetry was looked for, except any that an order of spins or orbitals brings, so the crystal may be unstable against one.", "The values with spin–orbit coupling rest on a further run, with no atom moved and the spins started along c. All the others leave it out.", "The hull is built from a list of measured and predicted phases of these elements, in the same method. Most of those were relaxed by a learned potential and then loosely by DFT, which in a few left the potential's cell as it was.", "In our tests the cohesive energies of 22 transition metals missed by 0.4 eV per atom on average, and a compound carries its elements' errors in proportion.", "The states at the Fermi level are averaged over about 0.1 eV.", "A label such as Pd1 counts that element's sites, in the structure's order.", "The formation energy is relative to fcc Pd (ferromagnetic in r²SCAN, unlike the real metal; the moments lower that metal by about 10 meV per Pd atom) and fcc Pt.", "Our list of phases has no other structure of this formula, so none was compared."], "caution": "Some of these results are doubtful; see the notes after them.", "values": {"formation_energy_eV_per_atom": -0.028, "energy_above_hull_meV_per_atom": 4, "cohesive_energy_eV_per_atom": 5.23, "band_gap_eV": 0.0, "states_at_fermi_level_per_eV_per_atom": 1.62, "unenhanced_sommerfeld_coefficient_mJ_per_K2_per_mol_of_atoms": 3.81, "density_g_per_cm3": 18.47, "volume_Å3_per_atom": 15.15, "magnetic_order": "ferromagnetic", "kind_of_order_is_decided_in_this_method": false, "net_moment_μB_per_formula_unit": 2.39, "formation_energy_with_spin_orbit_eV_per_atom": -0.034, "band_gap_with_spin_orbit_eV": 0.0, "dimensions_of_bonding": 3, "is_polar": false, "nearest_neighbours_Å": {"Pd–Pd": 2.76, "Pd–Pt": 2.76, "Pt–Pt": 2.77}, "neighbours": {"Pd1": "12 Pt (6 at 2.77 and 6 at 2.78 Å) [cuboctahedron]", "Pd2": "2 Pd at 2.76 Å and 10 Pt at 2.76 to 2.79 Å [cuboctahedron]", "Pt1": "8 Pt (4 at 2.77 and 4 at 2.78 Å) and 4 Pd (2 at 2.78 and 2 at 2.79 Å) [cuboctahedron]", "Pt2": "7 Pt (2 at 2.77 and 5 at 2.78 Å) and 5 Pd (2 at 2.77, 2 at 2.78 and 1 at 2.79 Å) [cuboctahedron]", "Pt3": "8 Pt (3 at 2.77 and 5 at 2.78 Å) and 4 Pd at 2.78 Å [cuboctahedron]", "Pt4": "5 Pd (1 at 2.76, 2 at 2.77 and 2 at 2.79 Å) and 7 Pt (1 at 2.77 and 6 at 2.78 Å) [cuboctahedron]"}, "lowest_mixture_of_other_formulas": [{"formula": "PdPt3", "space_group": "Cmmm", "share_of_atoms": 0.6, "formation_energy_eV_per_atom": -0.03, "structure_is_from": "Alexandria"}, {"formula": "Pd3Pt5", "space_group": "R-3m", "share_of_atoms": 0.4, "formation_energy_eV_per_atom": -0.036, "structure_is_from": "Alexandria"}], "energy_above_that_mixture_meV_per_atom": 4}, "structure": {"cell": {"a": 14.148, "b": 3.927, "c": 5.56, "beta": 101.32}, "sites": [["Pd", "2a", 0, 0, 0], ["Pd", "4i", 0.2012, 0, 0.5998], ["Pt", "2c", 0, 0, 0.5], ["Pt", "4i", 0.1998, 0, 0.0979], ["Pt", "4i", 0.4003, 0, 0.2023], ["Pt", "4i", 0.4001, 0, 0.7016]], "relaxed_in": "r²SCAN", "before_relaxation": {"source": "a calculated one from the Alexandria database", "space_group": "C2/m", "cell": {"a": 14.271, "b": 3.924, "c": 5.66, "beta": 101.39}, "sites": [["Pd", "2a", 0, 0, 0], ["Pd", "4i", 0.2011, 0, 0.6002], ["Pt", "2c", 0, 0, 0.5], ["Pt", "4i", 0.1997, 0, 0.0978], ["Pt", "4i", 0.4003, 0, 0.2022], ["Pt", "4i", 0.4001, 0, 0.7013]]}}, "notes_on_the_results": {"notes": ["The relaxed crystal is itself among the listed phases, one from Alexandria.", "The magnetic order is undecided, since the lowest states are too close to rank with confidence. DFT often gives a metal weak moments that the real one lacks, so this one's may not be real.", "Its states at the Fermi level have no value with spin–orbit coupling, since the ground state and the further runs with it and without it don't all have the same net moment, which may or may not be the coupling's doing.", "The moments vanish in a run with spin–orbit coupling, so the magnetic order that is given may exist only without it."]}, "run_times": {"relaxation_and_ground_state": ["The learned potential PET-MAD, first guess at the structure, which DFT may not use (10 atoms): 12 s on 4 vCPUs (AMD EPYC).", "r²SCAN single point, 2 runs (10 atoms): 17 s (72 k-points, spin-polarised) and 24 s (360 k-points, light settings) on 4 vCPUs (AMD EPYC).", "r²SCAN single point, 11 runs (10 atoms): from 13 s (360 k-points, spin-polarised, light settings) to 33 s (648 k-points, spin-polarised) on 16 vCPUs (AMD EPYC), summing to 3.4 min.", "r²SCAN relaxation, 2 runs (10 atoms, 280 k-points, spin-polarised, 5 steps): 30 to 34 s each on 16 vCPUs (AMD EPYC).", "r²SCAN single point with band energies (10 atoms, 648 k-points, bands at 431 k-points, spin-polarised): 45 s on 16 vCPUs (AMD EPYC).", "r²SCAN single point with density of states, 2 runs (10 atoms, 144 k-points, 1,152-point k-mesh for the density of states, spin-polarised): 23 to 25 s each on 16 vCPUs (AMD EPYC).", "r²SCAN+SOC single point with density of states, 2 runs (10 atoms, 144 k-points, 1,152-point k-mesh for the density of states): 87 to 89 s each on 16 vCPUs (AMD EPYC).", "r²SCAN+SOC single point with density of states (10 atoms, 144 k-points, 1,152-point k-mesh for the density of states): 5.8 min on 32 vCPUs (AMD EPYC).", "Together these used 5.5 vCPU-hours."]}}